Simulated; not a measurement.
{"formula": "C10H7F3N2O2S", "space_group": "P-1", "property": "spin–orbit splittings at the band edges", "method": {"name": "r²SCAN with spin–orbit coupling", "program": "dft", "known_error": "In our tests on 11 semiconductors with no atom heavier than tellurium, r²SCAN's split-off energies were typically 5% under the measured ones (in Carrier and Wei, arXiv:cond-mat/0403409), while its gaps are usually too narrow, and its spin splittings have had only one test against measurement (Sakano et al., arXiv:1205.3005)."}, "notes": ["The bands, and so the gap, were made self-consistent with spin–orbit coupling, with no atom moved.", "The crystal has an inversion, which with time reversal keeps every level twofold, so no band's spins are split.", "Coordinates of k are in the reciprocal axes of the conventional cell.", "The remaining notes are on the crystal's structure and ground state.", "In a crystal of molecules, the gap in r²SCAN+rVV10 was typically 35 to 45% narrower than by G₀W₀ in our tests."], "structure": {"cell": {"a": 6.586, "b": 8.859, "c": 10.128, "alpha": 108.26, "beta": 98.21, "gamma": 109.9}, "sites": [["C", "2i", 0.0226, 0.3146, 0.08], ["C", "2i", 0.1965, 0.9251, 0.389], ["C", "2i", 0.2278, 0.0528, 0.3349], ["C", "2i", 0.2386, 0.847, 0.5995], ["C", "2i", 0.2502, 0.9722, 0.5406], ["C", "2i", 0.3113, 0.2294, 0.4288], ["C", "2i", 0.3295, 0.1504, 0.6357], ["C", "2i", 0.3594, 0.278, 0.5765], ["C", "2i", 0.3628, 0.0628, 0.837], ["C", "2i", 0.3786, 0.1901, 0.7862], ["H", "2i", 0.1317, 0.7889, 0.3178], ["H", "2i", 0.19, 0.0187, 0.2192], ["H", "2i", 0.1903, 0.7112, 0.5331], ["H", "2i", 0.3347, 0.3275, 0.3832], ["H", "2i", 0.4065, 0.085, 0.9506], ["H", "2i", 0.4194, 0.413, 0.6492], ["H", "2i", 0.4315, 0.3224, 0.8626], ["O", "2i", 0.059, 0.454, 0.3521], ["O", "2i", 0.1952, 0.4984, 0.8232], ["N", "2i", 0.2979, 0.8935, 0.7427], ["N", "2i", 0.3317, 0.7807, 0.8052], ["S", "2i", 0.117, 0.6138, 0.7808], ["F", "2i", 0.0518, 0.1726, 0.0834], ["F", "2i", 0.1031, 0.7267, 0.052], ["F", "2i", 0.224, 0.4386, 0.1035]], "relaxed_in": "r²SCAN+rVV10", "starting_structure": "a measured one from the Crystallography Open Database"}, "values": {"r²SCAN_gap_without_the_coupling_eV": 2.91, "r²SCAN_gap_with_the_coupling_eV": 2.91, "valence_top_at": "zone-boundary point k = (0, 0.5, −0.5)", "conduction_bottom_at": "zone-boundary point k = (0, 0, 0.5)", "valence_spin_splitting_meV": 0, "valence_spin_splitting_coefficient_α_eV_Å": 0, "conduction_spin_splitting_meV": 0, "conduction_spin_splitting_coefficient_α_eV_Å": 0}, "ground_state": {"method": "r²SCAN+rVV10", "program": "dft", "energy_above_hull_meV_per_atom": 361, "magnetic_order": "none"}, "notes_on_the_results": {"notes": ["Without the coupling, neither edge is a threefold level that lies clear of the other bands, so no split-off energy is given."]}, "run_times": {"this_property": ["r²SCAN single point, 2 runs (50 atoms): 6 s (24 k-points) and 18 s (80 k-points) on 16 vCPUs (AMD EPYC).", "r²SCAN single point with band energies, 2 runs (50 atoms, 24 k-points): 11 s (bands at 30 k-points) and 28 s (bands at 90 k-points) on 16 vCPUs.", "r²SCAN+SOC single point with band energies (50 atoms, 24 k-points, with a search for the band edges over many further k-points): 23 s on 16 vCPUs (AMD EPYC).", "Together these used 23 vCPU-minutes."]}}